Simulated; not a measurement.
{"formula": "Sr2Pd3Ga4Si", "space_group": "P-4m2", "property": "optical response and colour of a metal", "method": {"name": "r²SCAN", "program": "dft", "known_error": "In our tests on 21 metals, its reflectance near 633 nm missed the measured one by 4 percentage points in the median, but by 19 to 28 in copper, TiN and AuAl₂, and in an earlier test by 38 in VN."}, "notes": ["The spectrum is that of independent particles, without local fields or spin–orbit coupling. The free electrons' damping isn't calculated, but taken as 0.1 eV. The transitions between bands are smeared by 0.1 eV, and their lifetimes, which would smooth peaks and dips, are left out.", "A reflectance is a flat surface's at normal incidence, and the colour is that of its mirror reflection in daylight. They and ε are means over polarisations. The film is free-standing and has that mean ε, and the sunlight is AM1.5G. The sphere is far smaller than the wavelength, and a value for a range is a mean over photon energy. The dip is the lowest clear local minimum from 390 to 750 nm, and its place is only rough.", "The lowest plasmon is taken as the first energy at which ε₁ rises through zero with an ε₂ under 2, or under 5 if that zero is sharp. The strongest peak of energy loss can lie far higher. Over 8 eV ε₁ often grazes zero, so the plasmon can be many eV wide, and another zero could have counted. Its energy hasn't been tested against measurement."], "values": {"unscreened_plasma_energy_of_free_electrons_eV": 4.53, "least_unscreened_plasma_energy_over_polarisations_eV": 2.22, "polarisation_of_plasmon_and_onset": "across c", "lowest_plasmon_eV": 12.64, "interband_onset_eV": null, "reflectance_percent": {"450 nm": 55, "550 nm": 67, "633 nm": 63, "650 nm": 64}, "permittivity_at_633_nm": {"ε1": -8.8, "ε2": 16}, "dip_in_reflectance": {"wavelength_nm": 620, "reflectance_percent": 63}, "interband_ε2": {"0.5 eV": 75, "0.75 eV": 54, "1 eV": 46, "1.25 eV": 26, "1.5 eV": 20, "2 eV": 16, "3 eV": 6.1, "5 eV": 5.1}, "plasmonic_quality_−ε1/ε2_at_633_nm": 0.54, "colour_CIELAB": {"L*": 85, "a*": -6, "b*": 9, "C*": 11}, "sunlight_absorbed_by_an_opaque_piece_percent": 33, "daylight_through_a_10_nm_film_percent": 29, "width_of_hyperbolic_range_eV": 0.0, "absorption_of_a_small_sphere_in_water_um2_per_um3": {"400 to 700 nm": 26, "700 to 1350 nm": 4.7}, "mean_interband_ε2_from_800_to_2500_nm": 41}, "structure": {"cell": {"a": 4.304, "c": 10.695}, "sites": [["Sr", "2g", 0, 0.5, 0.2493], ["Pd", "1a", 0, 0, 0], ["Pd", "2g", 0, 0.5, 0.6279], ["Ga", "1c", 0.5, 0.5, 0.5], ["Ga", "1d", 0, 0, 0.5], ["Ga", "2g", 0, 0.5, 0.8672], ["Si", "1b", 0.5, 0.5, 0]], "relaxed_in": "r²SCAN", "starting_structure": "a calculated one from the Alexandria database"}, "ground_state": {"method": "r²SCAN", "program": "dft", "energy_above_hull_meV_per_atom": 69, "magnetic_order": "none"}, "notes_on_the_results": {"notes": ["The free electrons' plasma energy is 4.53 eV (5.3 across c and 2.2 along c). The plasmon is given for light polarised across c, where the crystal conducts best. That polarisation's ε₁ first rises through zero at 6.23 eV, but with an ε₂ of 4.0 that is too damped to count as a plasmon. With such a loss a zero counts only if its width is under a fifth of its energy, and this one's width is 4.63 eV. The lowest zero that is sharp, or has little loss, is the plasmon at 12.64 eV.", "Up to 8 eV, the mean ε₂ of the transitions between bands has a local peak of 7.8 at 3.4 eV. For light polarised across c, the ε₂ of the transitions between bands is already over 1 at 0.3 eV, the lowest energy that is looked at, so no onset is given. A clear window, in which it stays under 1 just above the plasmon, is looked for only where the plasmon lies under 5 eV.", "At 633 nm, depending on the polarisation, it reflects 61% across c and 68% along c, a contrast of 7 points.", "The absorption of a small sphere of it in water has no strong, clear peak between 0.5 and 5 eV, but rises to 83 μm² per μm³ by 5 eV. The sphere's plasmon needs ε₁ near −3.5 and a small ε₂.", "From 2.95 eV to 3.86 eV, ε₁ is negative for one polarisation and positive for another, and that is the widest of several such stretches. But to count as hyperbolic it has to be larger in size than ε₂ in both, and no such range is 0.05 eV wide. Within that stretch it comes nearest at 3.12 eV, where ε is −2.8 + 7.3i across c and 1.9 + 6.4i along c."]}, "run_times": {"this_property": ["r²SCAN single point with independent-particle optics (10 atoms, 294 k-points, 147-point k-mesh for the optics, 152 bands, k·p interpolation between the k-points): 86 s on 4 vCPUs (Intel Xeon)."]}}